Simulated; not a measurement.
{"formula": "Sc8Ge3AsTe4", "space_group": "R-3m", "property": "Bader charges", "method": {"name": "r²SCAN, with Bader's analysis of the density", "program": "our DFT code", "known_error": "In our tests on over 100 crystals, our DFT code's and VASP's mean charges of an element differed by 0.01 e in the median, and by about 0.3 e at most, in perchlorates, where our DFT code's match a calculation with all the electrons."}, "notes": ["A Bader charge is not an oxidation state: in a salt it's usually smaller, and in an alloy it also counts how the atoms share the space.", "Our own script averages the atoms' charges, and gives any maximum of the density on a bond between two like atoms of a non-metal or metalloid to those atoms.", "Electrons between the atoms, as in an electride, count as an atom's unless the density has a maximum there.", "The values leave out spin–orbit coupling."], "values": {"mean_charges_e": {"Sc": 1.61, "Ge": -1.94, "As": -1.8, "Te": -1.32}, "mean_basin_volumes_Å3": {"Sc": 11.9, "Ge": 32.1, "As": 31.8, "Te": 37.2}}, "structure": {"cell": {"a": 8.018, "c": 20.045}, "sites": [["Sc", "6c", 0, 0, 0.2393], ["Sc", "18h", 0.1651, 0.8349, 0.0947], ["Ge", "9d", 0.5, 0, 0.5], ["As", "3b", 0, 0, 0.5], ["Te", "3a", 0, 0, 0], ["Te", "9e", 0.5, 0, 0]], "relaxed_in": "r²SCAN", "starting_structure": "a calculated one from the Alexandria database"}, "ground_state": {"method": "r²SCAN", "program": "our DFT code", "energy_above_hull_meV_per_atom": 11, "magnetic_order": "none"}, "run_times": {"this_property": ["Our DFT code, r²SCAN single point with Bader charges (16 atoms, 700 k-points): 23 s on 16 vCPUs (AMD EPYC)."]}}